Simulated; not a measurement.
{"formula": "Ag14ZnSb", "space_group": "Amm2", "property": "Bader charges", "method": {"name": "r²SCAN, with Bader's analysis of the density", "program": "our DFT code", "known_error": "In our tests on over 100 crystals, our DFT code's and VASP's mean charges of an element differed by 0.01 e in the median, and by about 0.3 e at most, in perchlorates, where our DFT code's match a calculation with all the electrons."}, "notes": ["Sites are numbered by element in the order of the structure's list, and are given only where an element's atoms differ by 0.05 e or more.", "A Bader charge is not an oxidation state: in a salt it's usually smaller, and in an alloy it also counts how the atoms share the space.", "Our own script averages the atoms' charges, and gives any maximum of the density on a bond between two like atoms of a non-metal or metalloid to those atoms.", "Electrons between the atoms, as in an electride, count as an atom's unless the density has a maximum there.", "The values leave out spin–orbit coupling."], "structure": {"cell": {"a": 9.521, "b": 5.861, "c": 10.108}, "sites": [["Ag", "2a", 0, 0, 0], ["Ag", "2a", 0, 0, 0.4998], ["Ag", "4c", 0.2435, 0, 0.6663], ["Ag", "4c", 0.2512, 0, 0.1691], ["Ag", "4d", 0, 0.2482, 0.2497], ["Ag", "4e", 0.5, 0.2481, 0.5835], ["Ag", "8f", 0.247, 0.2448, 0.4185], ["Zn", "2b", 0.5, 0, 0.3306], ["Sb", "2b", 0.5, 0, 0.8344]], "relaxed_in": "r²SCAN", "starting_structure": "a calculated one from the Alexandria database"}, "values": {"mean_charges_e": {"Ag": -0.02, "Zn": 0.28, "Sb": 0.02}, "charges_of_unlike_sites_e": {"Ag1": -0.01, "Ag2": 0.01, "Ag3": 0.0, "Ag4": -0.04, "Ag5": 0.0, "Ag6": -0.05, "Ag7": -0.03}, "mean_basin_volumes_Å3": {"Ag": 17.5, "Zn": 14.5, "Sb": 21.8}}, "ground_state": {"method": "r²SCAN", "program": "our DFT code", "energy_above_hull_meV_per_atom": 39, "magnetic_order": "none"}, "run_times": {"this_property": ["Our DFT code, r²SCAN single point with Bader charges (16 atoms, 864 k-points): 58 s on 16 vCPUs (AMD EPYC)."]}}